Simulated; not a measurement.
{"formula": "Mg2Si", "space_group": "Fm-3m", "property": "sound speeds, the Debye temperature, and rough estimates of the thermal conductivity", "method": {"name": "Christoffel's equation for sound, starting from the crystal as relaxed in LDA", "program": "dft", "run_in": "LDA", "by_quantity": ["Debye temperature, longitudinal speed of sound, transverse speed of sound: LDA, from the elastic constants"], "in_general": "The elastic constants, from strained cells in the ground state's own method, give the speeds and the Debye temperature. Cahill's model gives the conductivity of a glass, and Slack's formula a rough one for the crystal, with no scattering calculated and the anharmonicity guessed from Poisson's ratio. In our test on 51 measured crystals, with r²SCAN's elastic constants, Slack's was typically off by a factor of 2.6, either way. The ground state's own program gives the stresses. Our own scripts fit the elastic constants to them, and apply the published formulas."}, "structure": {"cell": {"a": 6.26}, "sites": [["Mg", "8c", 0.25, 0.25, 0.25], ["Si", "4a", 0, 0, 0]], "relaxed_in": "LDA", "starting_structure": "a measured one from the Crystallography Open Database"}, "values": {"longitudinal_sound_speed_of_a_polycrystal_in_km/s": 7.74, "shear_sound_speed_of_a_polycrystal_in_km/s": 4.86, "Debye_mean_of_the_sound_speeds_in_km/s": 5.35, "highest_sound_speed_in_any_direction_in_km/s": 7.75, "lowest_sound_speed_in_any_direction_in_km/s": 4.85, "acoustic_impedance_of_a_polycrystal_in_MRayl": 16.1, "Debye_temperature_from_the_elastic_constants_in_K": 583, "least_lattice_thermal_conductivity_at_300_K_by_Cahill's_model_in_W/(m_K)": 1.07, "lattice_thermal_conductivity_at_300_K_by_Slack's_formula_in_W/(m_K)": 51.7}, "notes_on_the_results": {"notes": ["Sound, from the elastic constants by the DFT code's LDA: in a polycrystal 7.74 km/s lengthwise and 4.86 in shear, from a bulk modulus of 59.1 GPa, a shear modulus of 49.1 GPa and a density of 2.08 g/cm³. Its acoustic impedance is 16.1 MRayl.", "The three waves' speeds in km/s are 7.74, 4.87 and 4.87 along a. Over all directions they range from 4.85 to 7.75.", "Debye temperature: 583 K, from a mean speed of 5.35 km/s, which is over the single crystal's directions and weights the slowest waves most.", "Cahill's model gives 1.07 W/(m K) at 300 K for the conductivity that its lattice would have as a glass, which is roughly the least that it could have.", "Slack's formula gives 52 W/(m K) at 300 K, for 3 atoms in the primitive cell and a Grüneisen parameter of 1.19, which is only guessed from Poisson's ratio, 0.17. No scattering of phonons was calculated."]}, "run_times": {"this_calculation": ["LDA relaxation in a fixed cell for the elastic constants, 2 runs (3 atoms, 17×17×17 k-mesh, 3 steps): 6 to 32 s each on 16 vCPUs (Intel Xeon)."]}}